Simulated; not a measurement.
{"material": "ZnS₀.₃₇₅Se₀.₆₂₅/In₀.₀₆₂₅Al₀.₉₃₇₅As on GaAs(110)", "family": "junctions between semiconductors of different families", "design": {"substrate": "GaAs", "face": "110", "first": "ZnS0.375Se0.625", "second": "In0.0625Al0.9375As"}, "junction": "ZnS₀.₃₇₅Se₀.₆₂₅/In₀.₀₆₂₅Al₀.₉₃₇₅As on GaAs(110)", "substrate": "GaAs", "face": "110", "method": "VASP. Each layer is strained to the substrate's lattice and relaxed in r²SCAN+rVV10. Its band edges are HSE06's, plus the shift that spin–orbit coupling gives the valence edge in r²SCAN. A superlattice of the two, relaxed in r²SCAN, lines them up. An alloy's conduction edge is the centre of its lowest unfolded valley. Its valence edge comes from the centre of its cell's three top levels, split again by the standard three-band formula, with its parents' calculated splitting under this strain and the cell's own strength of spin–orbit coupling.", "check_against_measurements": {"summary": "Against 14 measured junctions between families, the barrier for holes missed by 0.38 eV on average and by up to 0.75. Ten have germanium or its tin alloy as one side, six of them from one laboratory, and all ten steps came out too large in size. Only two join a III–V to a II–VI, and both came out about 0.2 eV too small. The other two, with silicon and copper chloride, came out 0.6 eV too small, and silicon-rich layers were left out of these rules after that was seen. Ten were measured on (001), where the offset depends on the interface's make-up, and all were calculated on (110). Barriers for electrons missed by 0.34 on average, their changes were no better than predicting none, and the gaps weren't scored.", "properties": {"barrier for holes": {"bar": "missed, with values 0.38 eV off on average against a bar of 0.34, though its error in a change is 0.17 where predicting no change has 0.49", "least_change_taken_as_resolved": "0.65 eV"}}, "failed": {"barrier for electrons": "an error in a change of 0.34 eV, against a bar of 0.17 and 0.33 for predicting no change"}}, "limits": "The atoms are at rest and the interfaces abrupt. Each layer is taken as coherent and uniform, whether or not it could be grown so. This method's gaps are mostly too small, by up to about 0.3 eV in cubic III–V compounds, 0.5 in cubic II–VI ones and 0.9 in ZnO, so it can close a narrow gap that is really open. Real interfaces between families mix and dope each other, which is left out. Against the centre of the top levels in cells of 256 atoms, in r²SCAN without spin–orbit coupling, an alloy's valence edge was mostly within 0.04 eV, but up to 0.12 too low in alloys of very unlike anions, whose highest, partly localised level lay up to 0.18 above it. The small cell also mixes the valleys, so the conduction edge can lie 0.3 eV above the cell's lowest level, and is then uncertain by about 0.1.", "definition": "A barrier is the step in energy that a carrier meets in passing from the first layer into the second, as the mean of the superlattice's two interfaces. For electrons it is the second layer's conduction edge less the first's, and for holes the first layer's valence edge less the second's.", "barriers_eV": {"HSE06": {"electrons": 0.233, "holes": -0.71}, "HSE06 with spin–orbit coupling": {"electrons": 0.233, "holes": -0.742}}, "alignment_as_calculated": "of type II, with electrons in the first layer and holes in the second, whose edges lie 1.66 eV apart, though its smaller barrier is near enough to zero for the method's error to change the type", "first_layer": {"material": "ZnS0.375Se0.625", "cell": "one special quasirandom structure of 32 atoms", "unstrained_a_by_Vegards_law_A": 5.544, "mean_strain_in_plane_percent": 1.93, "strain_along_growth_axis_percent": -1.39, "mean_tensile_stress_in_plane_GPa": 2.6, "mean_bond_lengths_A": {"Zn–S": 2.365, "Zn–Se": 2.456}, "band_gap_eV": {"HSE06": 2.46, "HSE06 with spin–orbit coupling": 2.407}, "HSE06_valleys_above_conduction_edge_eV": {"Γ": [0.0], "L": [1.16, 1.17, 1.4, 1.4], "X": [1.38, 1.38, 1.37], "Δ": [1.5, 1.5, 1.49]}, "splitting_of_top_two_valence_bands_from_its_parents_under_this_strain_eV": 0.149, "small_cells_own_highest_level_above_the_valence_edge_eV": 0.006, "structure_before_relaxing": {"cell_A": [[7.992, 0.0, 0.0], [0.0, 11.302, 0.0], [0.0, 0.0, 7.751]], "symbols": ["Zn", "S", "Zn", "S", "Zn", "Se", "Zn", "S", "Zn", "Se", "Zn", "Se", "Zn", "Se", "Zn", "S", "Zn", "S", "Zn", "Se", "Zn", "Se", "Zn", "S", "Zn", "Se", "Zn", "Se", "Zn", "Se", "Zn", "Se"], "positions_A": [[0.0, 0.0, 0.969], [0.0, 1.413, 2.907], [1.998, 2.826, 2.907], [1.998, 4.238, 0.969], [0.0, 0.0, 4.844], [0.0, 1.413, 6.782], [1.998, 2.826, 6.782], [1.998, 4.238, 4.844], [0.0, 5.651, 0.969], [0.0, 7.064, 2.907], [1.998, 8.476, 2.907], [1.998, 9.889, 0.969], [0.0, 5.651, 4.844], [0.0, 7.064, 6.782], [1.998, 8.476, 6.782], [1.998, 9.889, 4.844], [3.996, 0.0, 0.969], [3.996, 1.413, 2.907], [5.994, 2.826, 2.907], [5.994, 4.238, 0.969], [3.996, 0.0, 4.844], [3.996, 1.413, 6.782], [5.994, 2.826, 6.782], [5.994, 4.238, 4.844], [3.996, 5.651, 0.969], [3.996, 7.064, 2.907], [5.994, 8.476, 2.907], [5.994, 9.889, 0.969], [3.996, 5.651, 4.844], [3.996, 7.064, 6.782], [5.994, 8.476, 6.782], [5.994, 9.889, 4.844]]}, "structure_after_relaxing": {"cell_A": [[7.992, 0.0, 0.0], [0.0, 11.302, 0.0], [0.0, 0.0, 7.731]], "symbols": ["Zn", "S", "Zn", "S", "Zn", "Se", "Zn", "S", "Zn", "Se", "Zn", "Se", "Zn", "Se", "Zn", "S", "Zn", "S", "Zn", "Se", "Zn", "Se", "Zn", "S", "Zn", "Se", "Zn", "Se", "Zn", "Se", "Zn", "Se"], "positions_A": [[0.004, 0.076, 1.035], [0.02, 1.467, 2.923], [1.998, 2.81, 2.907], [1.998, 4.21, 0.992], [0.072, 0.006, 4.768], [0.021, 1.459, 6.745], [1.998, 2.915, 6.762], [1.998, 4.218, 4.809], [0.074, 5.576, 0.975], [0.021, 7.044, 2.92], [1.998, 8.502, 2.965], [1.998, 9.937, 0.98], [0.002, 5.513, 4.824], [0.021, 7.041, 6.746], [1.998, 8.524, 6.693], [1.998, 9.939, 4.813], [3.992, 0.076, 1.035], [3.976, 1.467, 2.923], [5.994, 2.747, 2.962], [5.994, 4.22, 0.987], [3.924, 0.006, 4.768], [3.975, 1.459, 6.745], [5.994, 2.848, 6.693], [5.994, 4.218, 4.803], [3.922, 5.576, 0.975], [3.974, 7.044, 2.92], [5.994, 8.433, 2.902], [5.994, 9.942, 0.983], [3.994, 5.513, 4.824], [3.975, 7.041, 6.746], [5.994, 8.457, 6.763], [5.994, 9.944, 4.817]]}}, "second_layer": {"material": "In0.0625Al0.9375As", "cell": "one special quasirandom structure of 32 atoms", "unstrained_a_by_Vegards_law_A": 5.692, "mean_strain_in_plane_percent": -0.72, "strain_along_growth_axis_percent": 0.42, "mean_tensile_stress_in_plane_GPa": -1.1, "mean_bond_lengths_A": {"Al–As": 2.448, "In–As": 2.586}, "band_gap_eV": {"HSE06": 1.984, "HSE06 with spin–orbit coupling": 1.897}, "HSE06_valleys_above_conduction_edge_eV": {"X": [0.05, 0.05, 0.0], "Δ": [0.19, 0.19, 0.14], "Γ": [0.74], "L": [0.85, 0.85, 0.74, 0.74]}, "splitting_of_top_two_valence_bands_from_its_parents_under_this_strain_eV": 0.058, "small_cells_own_highest_level_above_the_valence_edge_eV": -0.003, "structure_before_relaxing": {"cell_A": [[7.992, 0.0, 0.0], [0.0, 11.302, 0.0], [0.0, 0.0, 8.085]], "symbols": ["In", "As", "Al", "As", "Al", "As", "Al", "As", "Al", "As", "Al", "As", "Al", "As", "Al", "As", "Al", "As", "Al", "As", "Al", "As", "Al", "As", "Al", "As", "Al", "As", "Al", "As", "Al", "As"], "positions_A": [[0.0, 0.0, 1.011], [0.0, 1.413, 3.032], [1.998, 2.826, 3.032], [1.998, 4.238, 1.011], [0.0, 0.0, 5.053], [0.0, 1.413, 7.074], [1.998, 2.826, 7.074], [1.998, 4.238, 5.053], [0.0, 5.651, 1.011], [0.0, 7.064, 3.032], [1.998, 8.476, 3.032], [1.998, 9.889, 1.011], [0.0, 5.651, 5.053], [0.0, 7.064, 7.074], [1.998, 8.476, 7.074], [1.998, 9.889, 5.053], [3.996, 0.0, 1.011], [3.996, 1.413, 3.032], [5.994, 2.826, 3.032], [5.994, 4.238, 1.011], [3.996, 0.0, 5.053], [3.996, 1.413, 7.074], [5.994, 2.826, 7.074], [5.994, 4.238, 5.053], [3.996, 5.651, 1.011], [3.996, 7.064, 3.032], [5.994, 8.476, 3.032], [5.994, 9.889, 1.011], [3.996, 5.651, 5.053], [3.996, 7.064, 7.074], [5.994, 8.476, 7.074], [5.994, 9.889, 5.053]]}, "structure_after_relaxing": {"cell_A": [[7.992, 0.0, 0.0], [0.0, 11.302, 0.0], [0.0, 0.0, 8.083]], "symbols": ["In", "As", "Al", "As", "Al", "As", "Al", "As", "Al", "As", "Al", "As", "Al", "As", "Al", "As", "Al", "As", "Al", "As", "Al", "As", "Al", "As", "Al", "As", "Al", "As", "Al", "As", "Al", "As"], "positions_A": [[-0.0, 0.01, 1.01], [0.0, 1.495, 3.13], [2.016, 2.854, 3.045], [1.998, 4.234, 1.01], [0.0, 0.003, 5.052], [0.0, 1.495, 6.974], [2.016, 2.854, 7.06], [2.009, 4.257, 5.052], [-0.0, 5.655, 1.01], [-0.0, 7.058, 3.032], [2.011, 8.458, 3.048], [2.094, 9.798, 1.01], [-0.0, 5.658, 5.052], [-0.0, 7.058, 7.073], [2.011, 8.458, 7.057], [1.998, 9.884, 5.052], [3.996, 0.003, 1.01], [3.996, 1.407, 3.031], [5.976, 2.854, 3.045], [5.994, 4.234, 1.01], [3.996, 0.004, 5.052], [3.996, 1.407, 7.074], [5.976, 2.854, 7.06], [5.983, 4.257, 5.052], [3.996, 5.653, 1.01], [3.996, 7.036, 3.042], [5.981, 8.458, 3.048], [5.898, 9.798, 1.01], [3.996, 5.657, 5.052], [3.996, 7.036, 7.063], [5.981, 8.458, 7.057], [5.994, 9.884, 5.052]]}}, "superlattice_before_relaxing": {"cell_A": [[7.992, 0.0, 0.0], [0.0, 11.302, 0.0], [0.0, 0.0, 31.63]], "symbols": ["Zn", "S", "Zn", "S", "Zn", "Se", "Zn", "S", "Zn", "Se", "Zn", "Se", "Zn", "Se", "Zn", "S", "Zn", "S", "Zn", "Se", "Zn", "Se", "Zn", "S", "Zn", "Se", "Zn", "Se", "Zn", "Se", "Zn", "Se", "Zn", "S", "Zn", "S", "Zn", "Se", "Zn", "S", "Zn", "Se", "Zn", "Se", "Zn", "Se", "Zn", "S", "Zn", "S", "Zn", "Se", "Zn", "Se", "Zn", "S", "Zn", "Se", "Zn", "Se", "Zn", "Se", "Zn", "Se", "In", "As", "Al", "As", "Al", "As", "Al", "As", "Al", "As", "Al", "As", "Al", "As", "Al", "As", "Al", "As", "Al", "As", "Al", "As", "Al", "As", "Al", "As", "Al", "As", "Al", "As", "Al", "As", "In", "As", "Al", "As", "Al", "As", "Al", "As", "Al", "As", "Al", "As", "Al", "As", "Al", "As", "Al", "As", "Al", "As", "Al", "As", "Al", "As", "Al", "As", "Al", "As", "Al", "As", "Al", "As"], "positions_A": [[0.004, 0.076, 1.035], [0.02, 1.467, 2.923], [1.998, 2.81, 2.907], [1.998, 4.21, 0.992], [0.072, 0.006, 4.768], [0.021, 1.459, 6.745], [1.998, 2.915, 6.762], [1.998, 4.218, 4.809], [0.074, 5.576, 0.975], [0.021, 7.044, 2.92], [1.998, 8.502, 2.965], [1.998, 9.937, 0.98], [0.002, 5.513, 4.824], [0.021, 7.041, 6.746], [1.998, 8.524, 6.693], [1.998, 9.939, 4.813], [3.992, 0.076, 1.035], [3.976, 1.467, 2.923], [5.994, 2.747, 2.962], [5.994, 4.22, 0.987], [3.924, 0.006, 4.768], [3.975, 1.459, 6.745], [5.994, 2.848, 6.693], [5.994, 4.218, 4.803], [3.922, 5.576, 0.975], [3.974, 7.044, 2.92], [5.994, 8.433, 2.902], [5.994, 9.942, 0.983], [3.994, 5.513, 4.824], [3.975, 7.041, 6.746], [5.994, 8.457, 6.763], [5.994, 9.944, 4.817], [0.004, 0.076, 8.767], [0.02, 1.467, 10.654], [1.998, 2.81, 10.638], [1.998, 4.21, 8.723], [0.072, 0.006, 12.499], [0.021, 1.459, 14.477], [1.998, 2.915, 14.493], [1.998, 4.218, 12.541], [0.074, 5.576, 8.707], [0.021, 7.044, 10.652], [1.998, 8.502, 10.697], [1.998, 9.937, 8.711], [0.002, 5.513, 12.556], [0.021, 7.041, 14.477], [1.998, 8.524, 14.425], [1.998, 9.939, 12.544], [3.992, 0.076, 8.767], [3.976, 1.467, 10.654], [5.994, 2.747, 10.693], [5.994, 4.22, 8.718], [3.924, 0.006, 12.499], [3.975, 1.459, 14.477], [5.994, 2.848, 14.425], [5.994, 4.218, 12.535], [3.922, 5.576, 8.707], [3.974, 7.044, 10.652], [5.994, 8.433, 10.633], [5.994, 9.942, 8.715], [3.994, 5.513, 12.556], [3.975, 7.041, 14.477], [5.994, 8.457, 14.495], [5.994, 9.944, 12.548], [7.992, 0.01, 16.473], [7.992, 1.495, 18.593], [2.016, 2.854, 18.508], [1.998, 4.234, 16.473], [7.992, 0.003, 20.515], [7.992, 1.495, 22.437], [2.016, 2.854, 22.523], [2.009, 4.257, 20.515], [7.992, 5.655, 16.473], [7.992, 7.058, 18.495], [2.011, 8.458, 18.511], [2.094, 9.798, 16.473], [7.992, 5.658, 20.515], [7.992, 7.058, 22.536], [2.011, 8.458, 22.52], [1.998, 9.884, 20.515], [3.996, 0.003, 16.473], [3.996, 1.407, 18.494], [5.976, 2.854, 18.508], [5.994, 4.234, 16.473], [3.996, 0.004, 20.515], [3.996, 1.407, 22.537], [5.976, 2.854, 22.523], [5.983, 4.257, 20.515], [3.996, 5.653, 16.473], [3.996, 7.036, 18.504], [5.981, 8.458, 18.511], [5.898, 9.798, 16.473], [3.996, 5.657, 20.515], [3.996, 7.036, 22.526], [5.981, 8.458, 22.52], [5.994, 9.884, 20.515], [7.992, 0.01, 24.557], [7.992, 1.495, 26.677], [2.016, 2.854, 26.591], [1.998, 4.234, 24.557], [7.992, 0.003, 28.599], [7.992, 1.495, 30.52], [2.016, 2.854, 30.606], [2.009, 4.257, 28.599], [7.992, 5.655, 24.557], [7.992, 7.058, 26.578], [2.011, 8.458, 26.594], [2.094, 9.798, 24.557], [7.992, 5.658, 28.599], [7.992, 7.058, 30.619], [2.011, 8.458, 30.603], [1.998, 9.884, 28.599], [3.996, 0.003, 24.557], [3.996, 1.407, 26.577], [5.976, 2.854, 26.591], [5.994, 4.234, 24.557], [3.996, 0.004, 28.599], [3.996, 1.407, 30.62], [5.976, 2.854, 30.606], [5.983, 4.257, 28.599], [3.996, 5.653, 24.557], [3.996, 7.036, 26.588], [5.981, 8.458, 26.594], [5.898, 9.798, 24.557], [3.996, 5.657, 28.599], [3.996, 7.036, 30.609], [5.981, 8.458, 30.603], [5.994, 9.884, 28.599]]}, "superlattice_after_relaxing": {"cell_A": [[7.992, 0.0, 0.0], [0.0, 11.302, 0.0], [0.0, 0.0, 31.63]], "symbols": ["Zn", "S", "Zn", "S", "Zn", "Se", "Zn", "S", "Zn", "Se", "Zn", "Se", "Zn", "Se", "Zn", "S", "Zn", "S", "Zn", "Se", "Zn", "Se", "Zn", "S", "Zn", "Se", "Zn", "Se", "Zn", "Se", "Zn", "Se", "Zn", "S", "Zn", "S", "Zn", "Se", "Zn", "S", "Zn", "Se", "Zn", "Se", "Zn", "Se", "Zn", "S", "Zn", "S", "Zn", "Se", "Zn", "Se", "Zn", "S", "Zn", "Se", "Zn", "Se", "Zn", "Se", "Zn", "Se", "In", "As", "Al", "As", "Al", "As", "Al", "As", "Al", "As", "Al", "As", "Al", "As", "Al", "As", "Al", "As", "Al", "As", "Al", "As", "Al", "As", "Al", "As", "Al", "As", "Al", "As", "Al", "As", "In", "As", "Al", "As", "Al", "As", "Al", "As", "Al", "As", "Al", "As", "Al", "As", "Al", "As", "Al", "As", "Al", "As", "Al", "As", "Al", "As", "Al", "As", "Al", "As", "Al", "As", "Al", "As"], "positions_A": [[0.002, 0.082, 0.95], [0.021, 1.385, 2.912], [2.0, 2.721, 2.882], [2.0, 4.148, 0.944], [0.071, -0.078, 4.748], [0.021, 1.375, 6.722], [2.001, 2.826, 6.735], [2.0, 4.131, 4.779], [0.074, 5.591, 0.835], [0.024, 6.944, 2.886], [1.999, 8.4, 2.944], [1.998, 9.889, 0.975], [0.003, 5.428, 4.801], [0.022, 6.953, 6.73], [2.0, 8.436, 6.674], [1.999, 9.851, 4.785], [3.994, 0.087, 0.924], [3.976, 1.381, 2.899], [5.993, 2.657, 2.94], [5.992, 4.174, 0.97], [3.926, -0.077, 4.746], [3.978, 1.369, 6.731], [5.994, 2.766, 6.68], [5.994, 4.13, 4.78], [3.922, 5.592, 0.844], [3.973, 6.945, 2.892], [5.994, 8.33, 2.87], [5.994, 9.888, 0.959], [3.995, 5.427, 4.802], [3.977, 6.953, 6.728], [5.995, 8.371, 6.733], [5.995, 9.854, 4.777], [0.006, -0.015, 8.736], [0.022, 1.377, 10.619], [2.0, 2.719, 10.614], [2.001, 4.124, 8.698], [0.071, -0.078, 12.466], [0.008, 1.471, 14.364], [2.005, 2.906, 14.521], [2.005, 4.129, 12.506], [0.076, 5.493, 8.702], [0.024, 6.952, 10.664], [1.999, 8.418, 10.69], [2.0, 9.847, 8.696], [0.0, 5.409, 12.567], [0.01, 6.986, 14.49], [2.016, 8.49, 14.484], [1.997, 9.851, 12.544], [3.995, -0.013, 8.758], [3.978, 1.373, 10.658], [5.996, 2.657, 10.683], [5.994, 4.134, 8.708], [3.93, -0.088, 12.507], [3.985, 1.387, 14.499], [5.982, 2.89, 14.527], [5.988, 4.125, 12.527], [3.923, 5.495, 8.699], [3.978, 6.961, 10.654], [5.999, 8.351, 10.626], [5.996, 9.85, 8.694], [3.998, 5.406, 12.541], [3.983, 6.951, 14.469], [5.973, 8.433, 14.553], [5.999, 9.854, 12.546], [7.991, 0.007, 16.556], [7.989, 1.579, 18.609], [2.016, 2.937, 18.533], [1.996, 4.291, 16.501], [7.991, 0.087, 20.538], [7.991, 1.575, 22.462], [2.013, 2.935, 22.551], [2.007, 4.334, 20.544], [7.994, 5.682, 16.559], [7.989, 7.149, 18.521], [2.011, 8.545, 18.53], [2.103, 9.839, 16.472], [7.991, 5.737, 20.533], [7.991, 7.14, 22.546], [2.009, 8.54, 22.537], [1.996, 9.967, 20.536], [3.991, 0.033, 16.536], [3.995, 1.488, 18.511], [5.973, 2.941, 18.528], [5.993, 4.293, 16.495], [3.994, 0.085, 20.534], [3.994, 1.492, 22.548], [5.976, 2.933, 22.543], [5.982, 4.335, 20.54], [3.991, 5.676, 16.555], [3.995, 7.122, 18.531], [5.977, 8.549, 18.549], [5.884, 9.84, 16.497], [3.994, 5.735, 20.536], [3.994, 7.119, 22.542], [5.98, 8.539, 22.547], [5.993, 9.969, 20.551], [7.991, 0.094, 24.59], [7.989, 1.582, 26.713], [2.016, 2.938, 26.625], [1.996, 4.313, 24.585], [7.995, 0.094, 28.64], [8.001, 1.487, 30.636], [1.997, 2.89, 30.616], [2.003, 4.341, 28.641], [7.991, 5.735, 24.559], [7.99, 7.143, 26.564], [2.013, 8.534, 26.6], [2.094, 9.884, 24.571], [7.994, 5.753, 28.58], [8.0, 7.118, 30.598], [1.996, 8.522, 30.569], [1.997, 9.972, 28.596], [3.995, 0.089, 24.564], [3.996, 1.494, 26.577], [5.974, 2.942, 26.609], [5.994, 4.315, 24.572], [3.992, 0.093, 28.594], [3.987, 1.489, 30.597], [5.996, 2.852, 30.557], [5.989, 4.344, 28.618], [3.995, 5.73, 24.566], [3.996, 7.11, 26.592], [5.978, 8.539, 26.607], [5.896, 9.885, 24.577], [3.993, 5.751, 28.615], [3.988, 7.128, 30.617], [5.996, 8.508, 30.575], [5.994, 9.972, 28.607]]}, "run_times": ["r²SCAN+rVV10 relaxation of a strained layer in VASP, 2 runs (32 atoms): 859 to 1,696 s each on 16 vCPUs (AMD EPYC).", "r²SCAN and HSE06 levels of a strained layer in VASP, 2 runs (32 atoms): 621 to 1,716 s each on 16 vCPUs (AMD EPYC).", "r²SCAN levels of a strained layer, without and with spin–orbit coupling, in VASP, 2 runs (32 atoms): 259 to 709 s each on 16 vCPUs (AMD EPYC, Intel Xeon).", "r²SCAN relaxation of the superlattice in VASP (128 atoms): 1,828 s on 60 vCPUs (AMD EPYC)."]}